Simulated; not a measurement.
{"step": "MoF6* → MoF5* + F*", "covered_by": "H*, 20 in the cell, or 14.8 a nm²", "face": "Mo₃Si(110)", "about": "Part of a network of reactions for the thermal atomic layer deposition of Mo3Si on itself. The slab was cut from the crystal at rev-vdW-DF2's lattice (a = 4.891 Å), and is 6.7 Å thick, with its lowest 44% of atoms held and Si outermost. In rev-vdW-DF2 it had the lowest surface energy of 15 endings of 5 low-index faces that aren't polar, each in its smallest cell, at chemical potentials midway between those of the film's equilibria with its two neighbouring solids. In rev-vdW-DF2's tests of this slab with Cl, CO and an adatom, a finer k-mesh than the energies' moved an energy of adsorption by up to 0.008 eV (0.5%), a wider cell (where the site was the same) by 0.005 eV (0.3%), and more held layers by 0.05 eV (3.1%), where the percentages are of those energies' mean size.", "method": "Plane-wave PAW DFT in our DFT code. rev-vdW-DF2 made the structures and vibrations, from starts that learned potentials proposed, and r²SCAN+rVV10, optB88-vdW and RPBE are single points on those structures. optB88-vdW is close kin to rev-vdW-DF2, so their agreement shows little. RPBE has no dispersion, so it binds large fragments too weakly, to the slab and to each other. A star marks what is adsorbed. Energies are electronic, with no zero-point energy unless they say so. PET-MAD ran with D3 dispersion. The slab is Mo48Si24, with its lowest 32 atoms held, in a cell of 1.35 nm² by 25 Å, with a dipole correction. Its k-mesh is 2×2 shifted for structures and 3×3 shifted for energies, which are extrapolated from a Gaussian smearing of 0.2 eV. Each energy had a search for lower electronic states. rev-vdW-DF2's also tested for a magnet, and the other methods have spin only where it found one. In a bond or a structure the slab's atoms are marked (s) and the layer's (l), and z is from the slab's highest atom under the layer alone. Atoms count as bonded within 1.22 times the sum of their covalent radii plus 0.1 Å, and hollows of different stacking aren't told apart. Wavenumbers are with the slab held still, so by the reduced mass the stretch of a bond to one of its atoms is too low, by up to about half where that atom is much the lighter. The layer is held still too, so the stretch of a heavy atom's bond to one of its light atoms can be several times too low. The layer's copies are spectators, and whatever the equation names is added to them. Every structure has that same count, which stay whole on the slab but are arranged anew, and its energy is taken against the layer alone, as its own search arranged it, which needn't be the lowest way. What is added can squeeze the spectators into the rest of a small cell, which can cost more than on a wide face at this coverage. Only a metal atom that is added, bare or in a complex, may bond to spectators, and not if one of its ligands is their like. Any other bond to one counts as another species, and so as another step. Whether such a layer would form, or last at a process's temperature, isn't tested here. Each reactant and product is at its lowest found, in a cell of its own with the whole layer. But MoF6* was sought by landing the free molecule, so a lower form may lie behind a barrier. A path may pass through such a form, and the values still count from the given one.", "the_layer_alone_in_rev-vdW-DF2": {"copies_by_their_bonds": {"H to 1 Mo": 8, "H to 3 Mo": 7, "H to 1 Si": 4, "H to 1 Mo and 1 Si": 1}}, "search": "The learned potential PET-MAD began 18 scans and 40 guesses with the bonds half made, tried tops in 208 further arrangements of the spectators, and refined the lowest. DFT tried 3 of its lowest paths, and a lower one may exist. Moves between sites, of the spectators too, are taken to be faster than the step.", "known_errors": ["Against 15 barriers of small molecules on Ru, Rh, Ir and NiAl, derived from measurements (three are those of functionals that match molecular beams, one of them RPBE), the mean absolute error was 0.41 eV (46% of the mean size) in rev-vdW-DF2, 0.50 (55%) in r²SCAN+rVV10, 0.35 (39%) in optB88-vdW and 0.16 (18%) in RPBE. On average rev-vdW-DF2 put the 7 from the gas 0.56 eV (77%) too low, the 5 splittings on the surface 0.29 eV (31%) too low and the 3 recombinations 0.28 eV (22%) too high. In rev-vdW-DF2, 29 differences between them of over 0.2 eV (0.87 on average) were 58% off, and 86% had the right sign. So rev-vdW-DF2 missed our pass mark (0.2 eV and 25%, with differences under 50% off and 85% right in sign). RPBE met it. Trends between faces are barely tested. No measured case had a halogen, a precursor or a large ligand, or was on Mo or a silicide.", "In all 26 whole reactions that were checked against tabulated enthalpies (of metal halides, carbonyls and RuO₄), all four methods put the way from the gaseous precursor to the film too far uphill, by a mean 1.6 to 1.9 eV a molecule (47% to 57% of the mean size). Their spread doesn't show this error, and how it's shared among the steps is unknown.", "That check is of clean faces. Among spectators only two values were checked, water's binding among O on Ru and CO's barrier to burning among O on Rh (with 0.44 of a layer, against the measured 0.5), and the mean absolute error was 0.18 eV (20% of the mean size) in rev-vdW-DF2, 0.33 (37%) in r²SCAN+rVV10, 0.18 (21%) in optB88-vdW and 0.27 (30%) in RPBE. These are too few for a pass.", "A lower arrangement may exist. A fragment that is no step's reactant has seldom had such a start.", "Of 161 random states and tops on covered faces, a search twice as long from another seed found one lower by over 0.1 eV for 29 (18%), by 1.12 eV at most, and only a higher one for 25. It found one for 1 of the 2 that had none.", "In 14 random cases with no spin in the narrower cells, VASP's r²SCAN+rVV10 gave the saddles' heights over their two ends within 0.008 eV of this program's on average (1.0% of their mean size), and 0.04 eV at worst."], "outcome": "The top is a saddle that was converged on DFT's forces, with a negative curvature along its mode. DFT relaxations from its two sides gave the structures before and after it. Those could stop at 0.05 eV/Å, so either may be a shelf and no true minimum.", "top_above_the_reactants_eV": {"covered": {"rev-vdW-DF2": 0.35, "r²SCAN+rVV10": 0.35, "optB88-vdW": 0.36, "RPBE": 0.2, "range": "0.16 eV, 51% of their mean size (0.01 eV without RPBE)"}, "clean": {"rev-vdW-DF2": 0.56, "r²SCAN+rVV10": 0.92, "optB88-vdW": 0.66, "RPBE": 1.03}}, "top_above_the_free_molecule_eV": {"covered": {"rev-vdW-DF2": -1.5, "r²SCAN+rVV10": -2.22, "optB88-vdW": -1.72, "RPBE": -0.71, "range": "1.51 eV, 98% of their mean size (0.72 eV without RPBE)", "signs": "agree"}, "clean": {"rev-vdW-DF2": -1.42, "r²SCAN+rVV10": -1.67, "optB88-vdW": -1.56, "RPBE": -0.22}}, "rise_of_the_top_from_the_clean_face_eV": {"rev-vdW-DF2": -0.08, "r²SCAN+rVV10": -0.55, "optB88-vdW": -0.16, "RPBE": -0.49, "range": "0.47 eV, 147% of their mean size (0.47 eV without RPBE)", "signs": "agree"}, "rates": {"about": "By transition-state theory, at kT/h over the highest in free energy of the top and the two sides, with no tunnelling, diffusion or count of equivalent paths. Where two fragments meet, a constant is per site, and is to be multiplied by both coverages. The adsorbate's atoms vibrate harmonically on a rigid slab, with imaginary modes and those under 50 cm⁻¹ raised to that, which understates the entropy of what is loosely bound. They leave out the layer's own vibrations and the entropy of its arrangements. The products apart have no energy here, so no rise to them is counted.", "°C": [200, 300, 400], "forward": {"rev-vdW-DF2_zero_point_change_to_the_top_eV": 0.0, "rev-vdW-DF2_prefactor_over_the_top_at_300_°C_per_s": "3.4e+12", "log10_rate_constant_per_s": {"rev-vdW-DF2": [8.8, 9.5, 9.9], "r²SCAN+rVV10": [8.9, 9.5, 10.0], "optB88-vdW": [8.7, 9.4, 9.9], "RPBE": [10.4, 10.8, 11.0], "range": [1.7, 1.4, 1.1], "range_without_RPBE": [0.2, 0.1, 0.1]}}, "from_the_gas": {"about": "Of an ideal gas that is trapped at every collision, and then either leaves or takes this step, on 15 sites a nm². It assumes a free way to where the path begins, which may be a ready hole in the layer, so the real chance may be orders of magnitude lower.", "collisions_per_site_and_s_at_10_Pa": [5600.0, 5100.0, 4700.0], "log10_chance_per_collision_if_the_way_in_is_free": {"rev-vdW-DF2": [0.0, 0.0, 0.0], "r²SCAN+rVV10": [0.0, 0.0, 0.0], "optB88-vdW": [0.0, 0.0, 0.0], "RPBE": [0.0, 0.0, 0.0], "range": [0.0, 0.0, 0.0], "range_without_RPBE": [0.0, 0.0, 0.0]}}}, "in_rev-vdW-DF2": {"apart": {"MoF6*": "F to 1 Mo (×2); F to 1 Si", "MoF5*": "Mo to 3 Mo and 3 Si; F to 1 Mo; F to 1 Si (×3)"}, "along_the_path": {"before": {"eV_against_the_top_on_the_structures_mesh": -0.36, "parting_Mo1–F5_Å": 2.19, "bonded": "F to 1 Mo (×2); F to 1 Si"}, "top": {"eV_against_the_top_on_the_structures_mesh": 0.0, "parting_Mo1–F5_Å": 3.2, "bonded": "F to 1 Mo (×2); F to 1 Si"}, "after": {"eV_against_the_top_on_the_structures_mesh": -0.42, "parting_Mo1–F5_Å": 3.81, "bonded": "Mo to 1 Mo and 1 Si; F to 1 Mo (×2); F to 1 Si; Mo to a spectator's H"}}, "at_the_top": {"bonds_to_the_slab_Å": {"F2–Mo(s)": [2.19], "F3–Mo(s)": [2.39], "F5–Si(s)": [1.64]}, "own_bonds_Å": {"Mo1–F2": 2.07, "Mo1–F3": 1.93, "Mo1–F4": 1.84, "Mo1–F6": 1.89, "Mo1–F7": 1.83}, "bader_charge_e": -1.42, "bader_charges_e": {"Mo1": 2.49, "F2": -0.71, "F3": -0.66, "F4": -0.56, "F5": -0.86, "F6": -0.59, "F7": -0.53}, "work_function_eV": {"the_layer_alone": 5.22, "with_it": 5.83}, "moment_of_the_cell_μB": 1.58, "wavenumbers_cm-1": "29i 41 61 86 106 120 135 142 153 160 193 204 214 233 273 396 484 591 638 665 685", "to_the_nearest_spectators_Å": ["Mo1–H(l) 2.52", "F5–H(l) 2.61", "F2–H(l) 2.65"], "structure_Å": "Mo1 0.00 0.00 2.86; F2 0.72 -1.21 1.34; F3 -0.19 1.40 1.54; F4 -1.07 -1.39 3.44; F5 2.53 1.25 1.36; F6 -0.72 1.18 4.14; F7 1.63 -0.16 3.67; Mo(s) 0.73 -1.25 -0.84; Mo(s) -0.13 1.65 -0.84; Si(s) 2.29 0.83 -0.20; H(l) -1.82 -0.75 1.27; H(l) 3.60 2.83 -0.41; H(l) -0.32 -2.86 -0.45"}}, "notes": ["The two faces' tops are bound in unlike ways, so their difference includes a change of path."], "doubts": ["The barrier to getting through the layer from the gas has no estimate here, and may be what limits this step.", "Some of these results are doubtful; see the notes after them."], "notes_on_the_results": {"doubts": ["On PET-MAD 7 of 56 starts of MoF5* broke up, so it may split where it reaches the slab, as most of those starts put it in a ready hole in the layer. Its state is only the lowest that stayed whole.", "In rev-vdW-DF2 1 of 4 starts of MoF5* on the clean face didn't stay as they were. The lowest of those became MoF4* + F*, 0.06 eV above the given state, which may be short-lived."]}, "run_times": ["a search for a fragment's layers with the learned potential PET-MAD (104 atoms): 1,509 s on 16 vCPUs (AMD EPYC).", "anneals by molecular dynamics, and relaxations with a learned potential, and not DFT (92 atoms): 93 s on one shared H100.", "relaxations with a learned potential, and not DFT (92 atoms): 1 s on one shared H100.", "rev-vdW-DF2 relaxation of a slab in our DFT code, 5 runs (92 atoms): 101 to 196 s each on 16 vCPUs (AMD EPYC, Intel Xeon).", "rev-vdW-DF2 single point on a slab in our DFT code, with a search for lower electronic states, 4 runs (92 to 99 atoms): 45 to 557 s each on 16 vCPUs (AMD EPYC, Intel Xeon).", "a search for a fragment's poses with the learned potential PET-MAD (79 atoms): 708 s on 16 vCPUs (AMD EPYC).", "a search for a step's saddles with the learned potential PET-MAD, 2 runs (79 to 99 atoms): 2,079 to 3,734 s each on 16 vCPUs (AMD EPYC, Intel Xeon).", "a search for a fragment's poses among spectators with the learned potential PET-MAD (99 atoms): 393 s on 16 vCPUs (AMD EPYC).", "rev-vdW-DF2 search for a saddle and its ends in our DFT code, with the learned potential PET-MAD choosing the steps (99 atoms): 4,441 s on 16 vCPUs (Intel Xeon).", "r²SCAN+rVV10 single point on a slab in our DFT code, with a search for lower electronic states, 2 runs (92 to 99 atoms): 319 to 690 s each on 16 vCPUs (Intel Xeon).", "optB88-vdW single point on a slab in our DFT code, with a search for lower electronic states, 2 runs (92 to 99 atoms): 59 to 508 s each on 16 vCPUs (AMD EPYC, Intel Xeon).", "RPBE single point on a slab in our DFT code, with a search for lower electronic states, 2 runs (92 to 99 atoms): 49 to 207 s each on 16 vCPUs (AMD EPYC).", "rev-vdW-DF2 force constants of an adsorbate by finite differences in our DFT code, 2 runs (99 atoms): 653 to 818 s each on 16 vCPUs (Intel Xeon)."]}